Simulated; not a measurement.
{"material": "amorphous Si₀.₉Ta₀.₁O₁.₂₅N₀.₅₃ on 4H-SiC", "family": "amorphous insulators on GaN and silicon carbide", "design": {"channel": "4H-SiC", "host": "Si", "guest": "Ta", "share": 0.1, "nitrogen": 0.3}, "what": "one cell of amorphous Si₀.₉Ta₀.₁O₁.₂₅N₀.₅₃", "formula": "Ta4N22O51Si37", "method": "Quenched from the melt with the learned potential PET-MAD, which also gave the vibrations, and relaxed with its cell in r²SCAN (our DFT code). The gap with vibrations is from one snapshot, so its difference from the gap at rest is noisy. A gap is at Γ. It passes over one filled level for every 20 anions, and up to as many empty ones that are spread over fewer than ten atoms. The optical permittivity is from r²SCAN in VASP.", "check_against_measurements": {"summary": "Barriers for holes were compared with 18 photoemission values from three groups, mostly of simple oxides on GaN. A change of insulator within one group's values was 0.63 eV off, against 1.03 eV for predicting no change, but among the metal oxides alone it was hardly better than predicting no change. Barriers for electrons failed the same check (1.6 eV off, no better than no change), and oxynitrides, the interface's own dipole and the other properties are unchecked.", "properties": {"barrier for holes": {"bar": "missed, with an error in a change of 0.63 eV, where 0.5 was allowed and predicting no change gives 1.03", "least_change_taken_as_resolved": "0.65 eV"}}, "failed": {"barrier for electrons": "an error in a change of 1.63 eV, against a bar of 0.50 and 1.60 for predicting no change"}}, "known_limit": "Against 12 measured cases on GaN and SiC, ten of this method's conduction edges were within about 0.8 eV, as often high as low. MgO's was about 3 eV too low, and that of an oxide of Al and Ti 1.5 eV too high. So a change in the barrier for electrons between insulators was no better than predicting none.", "caveats": ["By our own rule, a cell is partly crystallised if its cations' strongest Bragg peak is over half a perfect crystal's. Glassy ones have 0.15 to 0.4 of it, and some lie between.", "The hybrid's gaps of these glasses can miss those of real films by about 2 eV either way. Silica's is 9.9 eV against a measured 8.9 (Afanas'ev and Stesmans, 2000), and MgO's barriers on GaN are 2.3 eV for holes and 0.1 for electrons, against a measured 1.2 and 2.8 (Supardan and colleagues, 2019)."], "quench_ps": 13.8, "partly_crystallised": false, "density_g_cm3": 3.009, "optical_permittivity_zz": 2.715, "gap_ev": {"r2scan": 4.119, "hse06": 5.124, "dielectric_dependent_pbe0": 6.956, "dielectric_dependent_pbe0_with_vibrations": 6.934}, "cations": {"Si": {"anions_around": 4.0, "median_bond_angstrom": 1.651}, "Ta": {"anions_around": 5.0, "median_bond_angstrom": 1.956}}, "largest_force_left_ev_angstrom": 0.038, "structure_from_learned_potential": {"lattice_angstrom": [[11.702, 0.0, 0.0], [0.0, 11.702, 0.0], [0.0, 0.0, 11.702]], "sites_fractional": [["O", 0.9468, 0.8232, 0.5871], ["O", 0.9444, 0.698, 0.9165], ["O", 0.1553, 0.7872, 0.9069], ["Si", 0.1786, 0.5692, 0.4089], ["N", 0.6262, 0.9332, 0.0334], ["Si", 0.7587, 0.8869, 0.0022], ["Si", 0.7622, 0.061, 0.5109], ["O", 0.0544, 0.8415, 0.3892], ["Ta", 0.5508, 0.8309, 0.1548], ["O", 0.2659, 0.5978, 0.6458], ["O", 0.6366, 0.6148, 0.5985], ["O", 0.817, 0.9607, 0.8822], ["N", 0.0672, 0.0037, 0.9152], ["N", 0.0527, 0.6186, 0.4718], ["O", 0.2456, 0.0573, 0.6224], ["Si", 0.7152, 0.4462, 0.047], ["Si", 0.5859, 0.057, 0.9665], ["Si", 0.2727, 0.714, 0.575], ["O", 0.7396, 0.7687, 0.4714], ["Si", 0.4488, 0.2618, 0.6534], ["O", 0.7554, 0.6773, 0.7909], ["Si", 0.2935, 0.7637, 0.3143], ["Si", 0.7491, 0.0526, 0.7849], ["Si", 0.8115, 0.6588, 0.917], ["O", 0.1951, 0.726, 0.2236], ["N", 0.4854, 0.496, 0.2553], ["O", 0.2886, 0.9544, 0.8089], ["O", 0.5847, 0.801, 0.7048], ["Si", 0.3487, 0.0333, 0.7079], ["O", 0.2595, 0.9506, 0.028], ["N", 0.7929, 0.0151, 0.6536], ["O", 0.3444, 0.306, 0.5723], ["Si", 0.1952, 0.6013, 0.1583], ["O", 0.1195, 0.2204, 0.1037], ["N", 0.4595, 0.9856, 0.6213], ["O", 0.7154, 0.367, 0.6055], ["Si", 0.825, 0.4491, 0.6314], ["N", 0.2695, 0.9076, 0.3394], ["Si", 0.2113, 0.3446, 0.5806], ["N", 0.1822, 0.4037, 0.7057], ["O", 0.1926, 0.4305, 0.4628], ["Si", 0.6335, 0.6711, 0.7249], ["N", 0.8329, 0.5534, 0.527], ["O", 0.3358, 0.5257, 0.8489], ["O", 0.7017, 0.4471, 0.1841], ["Si", 0.1053, 0.3878, 0.3298], ["Si", 0.3677, 0.0067, 0.2972], ["Si", 0.1581, 0.1568, 0.2171], ["Si", 0.4451, 0.6029, 0.1789], ["N", 0.6434, 0.8414, 0.2763], ["O", 0.3734, 0.7803, 0.6366], ["O", 0.1281, 0.2354, 0.5622], ["Si", 0.6425, 0.8539, 0.4178], ["O", 0.2401, 0.1704, 0.9176], ["Si", 0.7931, 0.2086, 0.9637], ["Si", 0.9597, 0.497, 0.478], ["O", 0.5503, 0.5919, 0.7999], ["N", 0.6412, 0.9963, 0.4656], ["O", 0.1588, 0.7919, 0.5849], ["O", 0.6174, 0.0378, 0.829], ["O", 0.5024, 0.3697, 0.7244], ["O", 0.8791, 0.0004, 0.4654], ["O", 0.7439, 0.754, 0.9923], ["O", 0.6306, 0.3604, 0.3891], ["Si", 0.9353, 0.0009, 0.973], ["Si", 0.3604, 0.0268, 0.0812], ["O", 0.5334, 0.6773, 0.0959], ["O", 0.847, 0.4702, 0.7682], ["O", 0.6732, 0.1541, 0.0127], ["N", 0.9141, 0.1383, 0.0039], ["O", 0.1229, 0.0519, 0.4442], ["Si", 0.08, 0.6685, 0.9262], ["O", 0.0954, 0.0339, 0.2402], ["Si", 0.0459, 0.7629, 0.5074], ["O", 0.4155, 0.7351, 0.2527], ["Si", 0.6166, 0.4699, 0.2969], ["N", 0.4, 0.164, 0.7538], ["O", 0.7856, 0.1806, 0.8244], ["Ta", 0.0151, 0.4295, 0.7646], ["O", 0.0238, 0.0375, 0.6406], ["O", 0.4116, 0.32, 0.9268], ["O", 0.2969, 0.1057, 0.201], ["O", 0.7913, 0.337, 0.0058], ["N", 0.4436, 0.0944, 0.9837], ["Si", 0.719, 0.6299, 0.4857], ["O", 0.1589, 0.2594, 0.3093], ["N", 0.0243, 0.2981, 0.8586], ["Si", 0.1912, 0.9219, 0.9075], ["N", 0.9679, 0.4119, 0.6037], ["Si", 0.6616, 0.2895, 0.5028], ["O", 0.5927, 0.4465, 0.9791], ["O", 0.5222, 0.8122, 0.4791], ["O", 0.1074, 0.613, 0.052], ["O", 0.7925, 0.5476, 0.993], ["O", 0.8794, 0.9151, 0.0681], ["Si", 0.9185, 0.9591, 0.5944], ["Si", 0.4914, 0.8437, 0.6114], ["Si", 0.5185, 0.0663, 0.511], ["Si", 0.1275, 0.099, 0.5716], ["O", 0.4304, 0.0717, 0.3993], ["Si", 0.2295, 0.5284, 0.7598], ["N", 0.2784, 0.6746, 0.4318], ["N", 0.5486, 0.2042, 0.5591], ["Ta", 0.0775, 0.1828, 0.9499], ["O", 0.7601, 0.1939, 0.4785], ["N", 0.974, 0.4115, 0.3652], ["O", 0.6681, 0.5801, 0.369], ["Ta", 0.4825, 0.4558, 0.86], ["Si", 0.3739, 0.1938, 0.894], ["O", 0.324, 0.5834, 0.1096], ["N", 0.1693, 0.5102, 0.2718], ["Si", 0.1279, 0.9522, 0.3517], ["N", 0.4389, 0.9589, 0.1813], ["N", 0.1037, 0.5704, 0.822]]}, "structure_after_r2scan": {"lattice_angstrom": [[11.845, 0.041, 0.03], [0.041, 11.664, 0.148], [0.03, 0.148, 11.536]], "sites_fractional": [["O", 0.946, 0.8237, 0.5878], ["O", 0.9432, 0.6943, 0.9125], ["O", 0.1533, 0.7855, 0.9066], ["Si", 0.1769, 0.5724, 0.4103], ["N", 0.6291, 0.9336, 0.0328], ["Si", 0.7599, 0.8858, 0.0028], ["Si", 0.7619, 0.0612, 0.5072], ["O", 0.0556, 0.8458, 0.3886], ["Ta", 0.5492, 0.8326, 0.1549], ["O", 0.267, 0.5957, 0.6471], ["O", 0.6356, 0.6101, 0.5976], ["O", 0.8193, 0.9622, 0.8828], ["N", 0.0689, 0.0007, 0.9203], ["N", 0.0512, 0.6207, 0.4717], ["O", 0.2453, 0.0508, 0.6185], ["Si", 0.7149, 0.4419, 0.0471], ["Si", 0.5876, 0.0587, 0.9649], ["Si", 0.2703, 0.7146, 0.5767], ["O", 0.737, 0.7688, 0.4731], ["Si", 0.4477, 0.2622, 0.6523], ["O", 0.7551, 0.6746, 0.7852], ["Si", 0.2925, 0.767, 0.313], ["Si", 0.7524, 0.0568, 0.7843], ["Si", 0.8111, 0.6576, 0.9134], ["O", 0.1966, 0.7317, 0.2203], ["N", 0.4836, 0.4974, 0.2564], ["O", 0.288, 0.952, 0.8112], ["O", 0.5806, 0.7968, 0.7043], ["Si", 0.3467, 0.0316, 0.7072], ["O", 0.2627, 0.9429, 0.0319], ["N", 0.7951, 0.0172, 0.6523], ["O", 0.3456, 0.3092, 0.5697], ["Si", 0.1968, 0.6065, 0.1573], ["O", 0.1166, 0.2309, 0.104], ["N", 0.4591, 0.9856, 0.6227], ["O", 0.7201, 0.3613, 0.6106], ["Si", 0.8277, 0.4448, 0.6316], ["N", 0.2698, 0.9108, 0.3403], ["Si", 0.2134, 0.3438, 0.5833], ["N", 0.1839, 0.4013, 0.7098], ["O", 0.1906, 0.4318, 0.465], ["Si", 0.6322, 0.6674, 0.7237], ["N", 0.8311, 0.5502, 0.5231], ["O", 0.3365, 0.5228, 0.8524], ["O", 0.6989, 0.4469, 0.1854], ["Si", 0.1088, 0.3904, 0.3304], ["Si", 0.3684, 0.0102, 0.2986], ["Si", 0.1603, 0.1626, 0.216], ["Si", 0.4436, 0.6066, 0.1787], ["N", 0.6422, 0.8423, 0.275], ["O", 0.3694, 0.7824, 0.6355], ["O", 0.1319, 0.2347, 0.566], ["Si", 0.6411, 0.8553, 0.4181], ["O", 0.2393, 0.1635, 0.9253], ["Si", 0.7954, 0.2067, 0.9662], ["Si", 0.9592, 0.4985, 0.4742], ["O", 0.5507, 0.5881, 0.8026], ["N", 0.6413, 0.9975, 0.4652], ["O", 0.1558, 0.7902, 0.5881], ["O", 0.6212, 0.0436, 0.8257], ["O", 0.5008, 0.3688, 0.7236], ["O", 0.8782, 0.0021, 0.4609], ["O", 0.7444, 0.7539, 0.9867], ["O", 0.6295, 0.3667, 0.3945], ["Si", 0.9374, 0.9967, 0.9764], ["Si", 0.3602, 0.0242, 0.0799], ["O", 0.5325, 0.6796, 0.0945], ["O", 0.8503, 0.4668, 0.7697], ["O", 0.6733, 0.1551, 0.0117], ["N", 0.9149, 0.1338, 0.0075], ["O", 0.1222, 0.0568, 0.4405], ["Si", 0.0782, 0.6676, 0.9246], ["O", 0.0979, 0.0385, 0.2355], ["Si", 0.0451, 0.7642, 0.5084], ["O", 0.4142, 0.7371, 0.2526], ["Si", 0.6144, 0.474, 0.2975], ["N", 0.3932, 0.1635, 0.7516], ["O", 0.7905, 0.1831, 0.8243], ["Ta", 0.0165, 0.4299, 0.7637], ["O", 0.0238, 0.036, 0.6388], ["O", 0.4079, 0.3153, 0.9281], ["O", 0.2972, 0.1086, 0.1981], ["O", 0.7947, 0.3341, 0.0112], ["N", 0.445, 0.0898, 0.9804], ["Si", 0.7177, 0.629, 0.4836], ["O", 0.1638, 0.2628, 0.3101], ["N", 0.0228, 0.2945, 0.8571], ["Si", 0.1913, 0.9194, 0.9113], ["N", 0.9693, 0.4117, 0.6021], ["Si", 0.6621, 0.2902, 0.5062], ["O", 0.5943, 0.4354, 0.9786], ["O", 0.5201, 0.815, 0.4775], ["O", 0.1061, 0.6132, 0.0535], ["O", 0.7883, 0.5459, 0.9913], ["O", 0.8794, 0.9075, 0.0703], ["Si", 0.9188, 0.9606, 0.5924], ["Si", 0.4877, 0.8432, 0.6113], ["Si", 0.5198, 0.0678, 0.5114], ["Si", 0.1284, 0.0977, 0.5708], ["O", 0.4308, 0.0753, 0.3996], ["Si", 0.2305, 0.525, 0.7637], ["N", 0.2759, 0.6765, 0.4325], ["N", 0.5493, 0.2047, 0.5608], ["Ta", 0.0758, 0.1811, 0.9534], ["O", 0.7576, 0.195, 0.474], ["N", 0.9778, 0.4141, 0.3621], ["O", 0.6665, 0.5854, 0.3645], ["Ta", 0.4814, 0.4507, 0.862], ["Si", 0.3699, 0.19, 0.8942], ["O", 0.3243, 0.5898, 0.1077], ["N", 0.172, 0.5146, 0.273], ["Si", 0.1294, 0.956, 0.3502], ["N", 0.4404, 0.9612, 0.1841], ["N", 0.1057, 0.5682, 0.8235]]}, "run_times": ["r²SCAN and HSE06 on the channel's crystal in our DFT code (8 atoms): 8 s on 16 vCPUs (Intel Xeon).", "melt, quench and vibrations of the glass with PET-MAD, 6 runs (114 atoms): 1,003 to 2,229 s each on 4 vCPUs (AMD EPYC, Intel Xeon).", "r²SCAN relaxation of the glass in our DFT code, 6 runs (114 atoms): 125 to 352 s each on 16 vCPUs (AMD EPYC).", "levels of the glass in our DFT code, once with HSE06 and twice with dielectric-dependent PBE0, 6 runs (114 atoms): 180 to 346 s each on 16 vCPUs (AMD EPYC, Intel Xeon).", "melt and quench of the insulator on the channel with PET-MAD, 10 runs (290 atoms): 556 to 3,292 s each on 16 vCPUs (AMD EPYC, Intel Xeon).", "r²SCAN relaxation of the stack in our DFT code, 10 runs (386 atoms): 149 to 502 s each on 16 vCPUs (AMD EPYC, Intel Xeon)."]}